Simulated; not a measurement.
{"formula": "In4GaBr5", "space_group": "I4/m", "property": "orbital make-up of the electronic states", "method": {"name": "r²SCAN+rVV10, with Löwdin's projections of the states", "program": "our DFT code", "known_error": "In our tests on 61 crystals, our DFT code and VASP agreed within 0.05 eV on a centre and 1 point on a share nine times in ten, but another choice of orbitals often changes a share by 10 to 60% of itself, and typically moves a centre by 0.1 eV, or by 0.3 for an early metal's d and 0.7 for a metal's p."}, "notes": ["Our DFT code projects the states on free atoms' orbitals, made orthogonal by Löwdin's method, and our own script averages over energy, so counts and shares are approximate.", "A shell's centre is the mean energy of the middle 80% of its filled states, over all its element's atoms, and its marks are the means around their 10% and 90% points. Its count includes its share of the bonds, so a formally empty shell has one too.", "Energies are from the valence-band top, and states are counted down to −17 eV. A shell may have gaps between its marks, so its centre is a mean and needn't be a level. Weight in a distant band can pull a mark far out, and the centre too.", "The shares of the highest filled and the lowest empty state are means over any states that are degenerate with them. Those within 0.3 eV can differ, since a flatter band nearby can outweigh that state.", "The rest of the states lies in shells that aren't named, such as most elements' outer s, or in no orbital, as between the atoms.", "These states are calculated without spin–orbit coupling, which would split Br 4p and In 5p.", "The remaining notes are on the crystal's structure and ground state.", "The gap of a halide in r²SCAN+rVV10 is typically 25 to 35% too narrow, by our tests."], "values": {"filled_shells": {"In 5s": {"electrons_per_atom": 1.9, "centre_eV": -3.11, "lower_mark_eV": -5.3, "upper_mark_eV": -0.8}, "In 5p": {"electrons_per_atom": 0.9, "centre_eV": null, "lower_mark_eV": null, "upper_mark_eV": -1.5}, "Ga 4s": {"electrons_per_atom": 1.9, "centre_eV": -3.61, "lower_mark_eV": -5.7, "upper_mark_eV": -0.6}, "Ga 4p": {"electrons_per_atom": 1.0, "centre_eV": null, "lower_mark_eV": null, "upper_mark_eV": -1.8}, "Br 4p": {"electrons_per_atom": 5.3, "centre_eV": -3.16, "lower_mark_eV": -5.0, "upper_mark_eV": -1.3}}, "shares_within_0.3_eV_of_the_valence_band_top_percent": {"Br 4p": 47, "In 5s": 30, "Ga 4s": 18, "In 5p": 4, "Ga 4p": 1, "the rest": 1}, "shares_within_0.3_eV_of_the_conduction_band_bottom_percent": {"In 5p": 70, "Ga 4p": 10, "Br 4p": 4, "In 5s": 3, "the rest": 13}, "shares_of_the_highest_filled_state_percent": {"Br 4p": 48, "In 5s": 33, "Ga 4s": 16, "In 5p": 2, "the rest": 1}, "shares_of_the_lowest_empty_state_percent": {"In 5p": 70, "Ga 4p": 11, "Br 4p": 3, "In 5s": 3, "the rest": 14}}, "structure": {"cell": {"a": 10.279, "c": 6.372}, "sites": [["In", "8h", 0.1912, 0.4091, 0], ["Ga", "2a", 0, 0, 0], ["Br", "2b", 0, 0, 0.5], ["Br", "8h", 0.1211, 0.7311, 0]], "relaxed_in": "r²SCAN+rVV10", "starting_structure": "a calculated one from the Alexandria database"}, "ground_state": {"method": "r²SCAN+rVV10", "program": "our DFT code", "energy_above_hull_meV_per_atom": 100, "magnetic_order": "none"}, "notes_on_the_results": {"notes": ["Part of In 5p lies far down, among the s bands, which pull its lower mark down to −15.3 eV, and can pull its centre too, which comes out at −4.77 eV, so neither is given as a value.", "Part of Ga 4p lies far down, among the s bands, which pull its lower mark down to −15.3 eV, and can pull its centre too, which comes out at −4.96 eV, so neither is given as a value.", "The remaining notes are on the crystal's structure and ground state.", "The crystal's relaxation began in space group I4 with 10 atoms in the primitive cell, and ended within 0.03 Å of the higher symmetry of space group I4/m."]}, "run_times": {"this_property": ["Our DFT code, r²SCAN+rVV10 single point with density of states (10 atoms, 5×5×5 k-mesh, 10×10×10 k-mesh for the density of states): 63 s on 16 vCPUs (Intel Xeon)."]}}